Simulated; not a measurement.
{"formula": "Y3SiTe2", "space_group": "Immm", "property": "phonon-limited electrical resistivity", "method": {"name": "Harmonic phonons and their coupling to the electrons by linear response in PBEsol, with spin–orbit coupling, and then the Boltzmann equation, whose result our own script scales to the converged plasma energy", "program": "dft", "known_error": "In our tests on 16 heavy metals it gave 0.6 to 1.3 times the measured resistivities, and typically 0.85 times."}, "notes": ["The mesh of phonons stands for a supercell 13 Å wide. The electrons' smearing of 0.4 eV, with which the phonons were calculated, can hide a weak charge-density wave. For the sums over the Fermi surface, the phonons and their coupling were interpolated onto a much denser mesh.", "The resistivity that is given without an axis is the inverse of the conductivity's mean over directions, the mean free path is a mean too, and the plasma energy a root mean square.", "In our tests on 19 superconductors, which were without spin–orbit coupling, λ in PBEsol missed the value inferred from experiment by a factor of 1.4 on average.", "It's in PBEsol since we don't run r²SCAN's linear response with spin–orbit coupling."], "caution": "Some of these results are doubtful; see the notes after them.", "structure": {"cell": {"a": 4.247, "b": 6.022, "c": 13.027}, "sites": [["Y", "2a", 0, 0, 0], ["Y", "4i", 0, 0, 0.3546], ["Si", "2d", 0.5, 0, 0.5], ["Te", "4j", 0.5, 0, 0.1735]], "relaxed_in": "r²SCAN+rVV10", "starting_structure": "a calculated one, made by putting other elements into a structure from the Materials Project or the Crystallography Open Database and relaxing it with the learned potential PET-OMat"}, "values": {"resistivity_300K_microohm_cm": 24, "resistivity_by_axis_300K_microohm_cm": {"a": 24, "b": 21, "c": 28}, "resistivity_rise_300K_percent_per_K": 0.36, "resistivity_77K_microohm_cm": 3.9, "resistivity_of_8nm_wire_along_best_of_three_axes_300K_microohm_cm": 34, "current_weighted_mean_free_path_300K_nm": 10, "drude_lifetime_300K_fs": 15, "electronic_thermal_conductivity_by_wiedemann_franz_300K_W_per_m_K": 31, "plasma_energy_eV": 3.7, "plasma_energy_by_axis_eV": {"a": 3.7, "b": 4.0, "c": 3.3}, "root_mean_square_fermi_speed_1e6_m_per_s": 0.64, "states_of_both_spins_at_fermi_level_per_eV_per_atom": 0.34, "electron_phonon_coupling_lambda": 0.24, "transport_electron_phonon_coupling": 0.29, "phonon_energy_below_which_half_of_the_transport_coupling_lies_meV": 14, "phonon_energy_below_which_half_of_the_resistivity_at_77K_lies_meV": 12}, "ground_state": {"method": "r²SCAN+rVV10", "program": "dft", "energy_above_hull_meV_per_atom": 20, "magnetic_order": "none"}, "notes_on_the_results": {"notes": ["The values aren't for the structure given, but for the one to which it relaxes again in PBEsol without dispersion forces or spin–orbit coupling, where its volume is 3.2% smaller.", "In μΩ cm, the resistivity is 1207 times the transport coupling, λ_tr, over the square of the plasma energy in eV, times 0.96 for how fully 300 K excites the phonons, and times 0.98 for the rest: the current favours the states that scatter least, and the bands change within kT of the Fermi level. The rise with temperature and the value at 77 K are by Ziman's formula, which at 77 K lay 10 to 80% above the full Boltzmann equation in our tests.", "The wire is a square one along b, the best of three directions at right angles, whose walls scatter every electron diffusely. Wires in other directions may differ: in our two tests on cubic metals, they gave up to 7% more in NiAl, and about twice as much in ReO₃.", "The mean free path isn't scaled to the converged plasma energy, and its convergence with the mesh for the Fermi surface wasn't checked. With an eighth of the points on the mesh for the Fermi surface, the resistivity comes out 1% lower, and the wire's differs by 1%. The full mesh's density of states is within 3% of the converged one. The phonons' own mesh wasn't refined. The phonons were calculated directly at none of the wavevectors that would double the primitive cell, so an instability there could be missed.", "The remaining notes are on the crystal's structure and ground state.", "The crystal lies 20 meV per atom above another structure of this formula, one built by analogy with a form of Nd₃SiTe₂, in space group Fddd."]}, "run_times": {"this_property": ["PBEsol single point, 2 runs (6 atoms): 3 s (72 k-points) and 10 s (540 k-points) on 4 vCPUs (Intel Xeon 6975P-C).", "PBEsol relaxation (6 atoms, 240 k-points, 5 steps): 10 s on 4 vCPUs (Intel Xeon 6975P-C).", "PBEsol+SOC DFPT electron–phonon coupling with its ground state, Boltzmann resistivity and Eliashberg equations (6 atoms, 243 k-points, 9-point q-mesh, 4,608-point fine k- and q-mesh): 42 min on 60 vCPUs (AMD EPYC).", "Together these used 42 vCPU-hours."]}}